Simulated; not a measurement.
{"formula": "TiMnPtAl", "space_group": "F-43m", "property": "relaxed structure and formation energy", "method": {"name": "r²SCAN", "program": "dft", "known_error": "On alloys and other crystals with few anions or none in our tests, it missed measured formation enthalpies by 0.05 eV per atom and volumes by 1.5% on average. Its competing phases and elements may have used one too. Put on one zero, their energies agreed within 0.13 meV per atom in nine of ten, but about one magnetic run in fifty ended in another state."}, "notes": ["A learned potential took the relaxation's first steps, and DFT finished it. No distortion of lower symmetry was looked for, except any that an order of spins or orbitals brings, so the crystal may be unstable against one.", "The values with spin–orbit coupling rest on a further run, with no atom moved. All the others leave it out.", "The hull is built from a list of measured and predicted phases of these elements, in the same method. Most of those were relaxed by a learned potential and then loosely by DFT, which in a few left the potential's cell as it was.", "In our tests the cohesive energies of 22 transition metals missed by 0.4 eV per atom on average, and a compound carries its elements' errors in proportion.", "Our list of phases has no other structure of this formula, so none was compared.", "In an intermetallic compound, boride, carbide or silicide of a transition metal, the gap in r²SCAN can be too wide as well as too narrow."], "caution": "Some of these results are doubtful; see the notes after them.", "structure": {"cell": {"a": 6.014}, "sites": [["Ti", "4a", 0, 0, 0], ["Mn", "4c", 0.25, 0.25, 0.25], ["Pt", "4d", 0.75, 0.75, 0.75], ["Al", "4b", 0.5, 0.5, 0.5]], "relaxed_in": "r²SCAN", "before_relaxation": {"source": "a calculated one from the Open Quantum Materials Database", "space_group": "F-43m", "cell": {"a": 6.039}, "sites": [["Ti", "4a", 0, 0, 0], ["Mn", "4c", 0.25, 0.25, 0.25], ["Pt", "4d", 0.75, 0.75, 0.75], ["Al", "4b", 0.5, 0.5, 0.5]]}}, "values": {"formation_energy_eV_per_atom": -0.708, "energy_above_hull_meV_per_atom": 44, "cohesive_energy_eV_per_atom": 5.0, "band_gap_eV": 0.48, "gap_is_direct": false, "least_direct_gap_eV": 0.68, "density_g_per_cm3": 9.92, "volume_Å3_per_atom": 13.6, "magnetic_order": "none", "formation_energy_with_spin_orbit_eV_per_atom": -0.708, "band_gap_with_spin_orbit_eV": 0.5, "least_direct_gap_with_spin_orbit_eV": 0.7, "dimensions_of_bonding": 3, "is_polar": false, "nearest_neighbours_Å": {"Mn–Al": 2.6, "Ti–Mn": 2.6, "Ti–Pt": 2.6}, "neighbours": {"Ti": "4 Pt at 2.60 Å, 4 Mn at 2.60 Å and 6 Al at 3.01 Å", "Mn": "4 Ti at 2.60 Å, 4 Al at 2.60 Å and 6 Pt at 3.01 Å", "Pt": "4 Ti at 2.60 Å, 4 Al at 2.60 Å and 6 Mn at 3.01 Å", "Al": "4 Mn at 2.60 Å, 4 Pt at 2.60 Å and 6 Ti at 3.01 Å"}, "lowest_mixture_of_other_formulas": [{"formula": "TiPtAl", "space_group": "P-62c", "share_of_atoms": 0.6, "formation_energy_eV_per_atom": -0.994, "structure_is_by_analogy": true}, {"formula": "Mn3Pt", "space_group": "I4/mmm", "share_of_atoms": 0.2, "formation_energy_eV_per_atom": -0.479, "structure_is_by_analogy": true}, {"formula": "Mn2TiAl", "space_group": "Fm-3m", "share_of_atoms": 0.2, "formation_energy_eV_per_atom": -0.299, "structure_is_from": "the Materials Project"}], "energy_above_that_mixture_meV_per_atom": 44}, "notes_on_the_results": {"notes": ["With a gap as narrow as this crystal's, r²SCAN can put the wrong valley lowest, as it does in Ge.", "The formation energy is relative to ω-Ti (lower in r²SCAN than its usual form), antiferromagnetic δ-Mn (lower in r²SCAN than its usual form), fcc Pt and fcc Al.", "No moments survive from a start with parallel spins. The first, coarse run had moments, which died in the relaxation.", "The band gap is indirect, from Γ to X. The least direct gap lies at Γ."]}, "run_times": {"relaxation_and_ground_state": ["The learned potential PET-OMat, first guess at the structure, which DFT may not use (4 atoms): 16 s on 4 vCPUs (AMD EPYC).", "r²SCAN single point (4 atoms, 6×6×6 k-mesh, spin-polarised): 8 s on 4 vCPUs (AMD EPYC).", "r²SCAN relaxation, 2 runs (4 atoms, 9×9×9 k-mesh, spin-polarised): 13 s (6 steps) and 14 s (5 steps) on 4 vCPUs (AMD EPYC).", "r²SCAN single point, 3 runs (4 atoms): from 5 s (864 k-points) to 6 s (6×6×6 k-mesh) on 4 vCPUs (AMD EPYC), summing to 16 s.", "r²SCAN single point with band energies, 2 runs (4 atoms, 432 k-points): 6 s (bands at 6 k-points) and 7 s (bands at 84 k-points) on 4 vCPUs (AMD EPYC).", "r²SCAN+SOC single point with band energies (4 atoms, 6×6×6 k-mesh, bands at 9 k-points): 9 s on 4 vCPUs (AMD EPYC).", "Together these used 5.9 vCPU-minutes."]}}